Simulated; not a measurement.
{"formula": "Y3IrO6", "space_group": "R-3", "property": "refractive index and optical absorption", "method": {"name": "r²SCAN by independent particles, moved to HSE06's gap, without excitons, local fields, phonons or spin–orbit coupling", "program": "dft", "known_error": "In our tests on 54 crystals with direct gaps over 1.2 eV, it missed the refractive index measured below the gap by 3% on average, while Abbe numbers were about a quarter too high, and absorption near the edge was often only half the measured."}, "notes": ["If p, d or f levels of Ir form a band edge, spin–orbit coupling mixes them, which can brighten a weak or forbidden transition, though not one that parity forbids.", "If this gap lies between the filled and the empty d levels of Ir, excitations within that shell can absorb light far below it.", "The onsets share the error of HSE06's gap. We have no test on such crystals, and in our tests on nine compounds of Pd, Pt or Ir without moments, none an oxide, fluoride or chloride, HSE06 missed the measured gap by 0.3 eV on average, either way.", "Coordinates of k are in the reciprocal axes of the conventional cell.", "The remaining notes are on the crystal's structure and ground state.", "In our tests on compounds of Rh, Ir, Pd, Pt or Au with oxygen or a halogen, the gap in r²SCAN was typically 30 to 50% narrower than HSE06's, which may itself be too wide.", "With spin–orbit coupling a gap in r²SCAN is usually too narrow, so it needn't be nearer the real one than the gap without."], "caution": "Some of these results are doubtful; see the notes after them.", "structure": {"cell": {"a": 9.669, "c": 9.996}, "sites": [["Y", "18f", 0.0464, 0.267, 0.1865], ["Ir", "3a", 0, 0, 0], ["Ir", "3b", 0, 0, 0.5], ["O", "18f", 0.0305, 0.197, 0.8939], ["O", "18f", 0.0366, 0.2094, 0.4017]], "relaxed_in": "r²SCAN", "starting_structure": "a calculated one from the Alexandria database"}, "values": {"refractive_index_at_long_wavelengths": 2.07, "electronic_permittivity": 4.27, "refractive_index_at_589_nm": 2.11, "refractive_index_at_589_nm_by_polarisation": {"across c": 2.13, "along c": 2.07}, "birefringence_at_long_wavelengths": 0.057, "birefringence_at_589_nm": 0.063, "abbe_number": 33, "onset_of_direct_absorption_at_1_per_μm_eV": 3.99, "onset_above_band_gap_eV": 0.14, "onset_of_direct_absorption_at_10_per_μm_eV": 4.98, "direct_absorption_at_589_nm_per_μm": 0, "efficiency_of_an_ideal_solar_cell_0.5_μm_thick_by_direct_absorption_percent": 0.0}, "ground_state": {"method": "r²SCAN", "program": "dft", "energy_above_hull_meV_per_atom": 78, "magnetic_order": "none"}, "notes_on_the_results": {"notes": ["Every transition is moved up by 1.40 eV, which makes the least direct gap 3.85 eV, as in HSE06. That is also its band gap.", "The transition across r²SCAN's least direct gap, at the zone-boundary point k = (0.5, 0.5, 0), is forbidden or nearly so: its Kane energy 2|p|²/m is under 0.01 eV. The first transition at that point whose mean Kane energy is 1 eV or more lies 3.01 eV higher.", "The polarisations' onsets lie close together: their spread, from where one reaches 1 per μm to where all do, is 0.01 eV.", "Up to 11 eV, the mean ε₂, smoothed, has 5 peaks, of which the lowest in energy and the most prominent are 0.54 at 4.3 eV, 1.8 at 5.1 eV, 5.7 at 7.1 eV and 7.8 at 9.0 eV.", "Spin–orbit coupling, which is left out, narrows the least direct gap by 0.21 eV, and may move the onsets by as much."]}, "run_times": {"this_property": ["HSE06 single point with band energies (20 atoms, 54 k-points, bands at 2 k-points): 32 s on 16 vCPUs (AMD EPYC).", "r²SCAN single point with independent-particle optics, 2 runs (20 atoms, 81 k-points): 21 s (1 k-point for the optics, 69 empty bands) and 18 min (99 empty bands) on 4 vCPUs (AMD EPYC).", "Together these used 83 vCPU-minutes."]}}